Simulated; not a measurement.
{"material": "amorphous SiO₂/largely crystalline HfO₂ with an oxide layer of Li, at 10.9×10¹⁴ cations/cm²", "family": "thinner and thicker dipole layers between amorphous silica and largely crystalline hafnia", "design": {"dopant": "Li", "codopant": null, "share": 50, "cations": 12}, "added_cations_1e14_per_cm2": {"Li": 10.88}, "method": "Learned potentials made this structure. NEP89 quenched the two films, and PET-MAD relaxed them, and then, with every mass set to 25 u, melted the middle of the stack at 5000 K, held it at 3200 K for 4.5 ps, cooled it to 1400 K in 9 ps and then to 100 K, and relaxed it. r²SCAN at 500 eV (PAW, Γ point, dipole correction) then relaxed it for up to 12 steps, towards 0.12 eV/Å. Atoms tagged 0 stayed where the potentials put them, and those tagged 2 moved as one body. The undoped stacks' and crystalline oxides' values were calculated beforehand in the DFT code, with the same PAW files. A threshold shift is the vacuum step of a blank, which is the same stack with a layer of HfO₂, less this stack's. The blank's layer has as many cations as this one. What HSE06 adds to the blank is taken from a blank with eight. No cell was tested for whether bonds still join the silica to the hafnia.", "check_against_measurements": "At this dose the method failed its check. With La, Al and Y, mean shifts from the blank were 0.37 V off, where predicting no shift gives 0.29, though the three came out in the measured order. From the stack with no layer, which wasn't the check's zero, they were 0.20 V off. The measured values were interpolated or scaled from other doses, and the other elements and quantities are unchecked at this one. No measured shift was compared for Li.", "limits": "There is no silicon channel, gate metal or fixed charge, and the layer was put at the interface by hand. The potentials have no explicit long-range electrostatics. PET-MAD's energies favour large dipoles more than r²SCAN's do, so it probably exaggerates differences between layers. The slab's free faces can set its gap. The melt's height is fixed by an assumed volume for each oxide, which the added thickness mostly repeats.", "note": "This is one small glass. Its step scatters from glass to glass by 0.6 to 1.2 V, depending on the layer, so only the mean of many is a prediction. A state's shares are as the DFT code divides it among the atoms, and another division would give other shares.", "zero_of_the_shifts": "The blank only adds HfO₂ to HfO₂, which should shift nothing, yet its vacuum step lies 0.41 ± 0.05 V from that of the stack with no layer, for an unknown cause. So the zero of these shifts is unsure by about that much, and those from the blank were mostly more negative than the measured ones.", "threshold_shift_of_all_cells_V": {"mean": -1.073, "standard_error": 0.085, "cells": 125, "mean_from_the_stack_with_no_layer": -0.671}, "r2SCAN": {"vacuum_step_hafnia_less_silica_eV": -0.601, "slab_gap_eV": 4.133, "highest_filled_state_shares": {"Si": 0.05, "O": 0.94, "Hf": 0.0, "Li": 0.02}, "lowest_empty_state_shares": {"Si": 0.01, "O": 0.4, "Hf": 0.59, "Li": 0.0}, "threshold_shift_V": -1.335, "largest_force_left_eV_per_angstrom": 0.104, "dopants": {"Li": {"effective_coordination_number": 3.01, "oxygen_bond_angstrom": 1.934, "share_of_its_oxygens_on_Si": 0.77, "share_of_its_oxygens_on_Hf": 0.43}}, "Si_O_Si_bridges": 41, "oxygens_on_one_Si": 14, "O_O_bonds": 0}, "structure_from_the_learned_potentials": {"cell_angstrom": [10.5, 10.5, 28.0], "elements": "Si O Si Si Si O O Si O O Si O O O O O Si O Si O O O O Si O Si Si O O O O Si O O O Si Si Si O O O Si Si Si Si O Si O O O O O O Si O O Si O O O O O O O O O Si O O Si O O Hf Hf O O O O Hf O Hf O O O O O O O Hf O O O O Hf Hf O O O Hf Hf O O Hf Hf O O O Hf O O O O O O O Hf Hf O Hf O O O O O O O O Hf O Hf O Hf Hf O O Hf O Hf O Hf O Hf Hf O Li O Li Li O Li Li O Li Li Li Li O Li O Li O Li", "tags": "000101000001100001110101011000110100001110110110101011000011010011101011212221211122111211212222122122212211221122212211112211121211211221221111111111111111111111", "positions_angstrom": [[4.517, 4.554, 6.318], [3.075, 4.313, 7.012], [4.161, 9.939, 6.336], [4.226, 9.144, 13.693], [8.043, 7.101, 6.401], [3.837, 5.445, 11.555], [4.951, 3.144, 5.662], [3.866, 0.668, 8.816], [1.1, 3.578, 8.678], [8.564, 9.489, 8.767], [5.426, 1.963, 6.679], [7.522, 8.624, 11.091], [9.098, 10.347, 13.402], [9.339, 2.092, 8.407], [1.422, 2.11, 6.571], [8.844, 5.83, 5.805], [1.598, 0.598, 7.152], [3.097, 8.078, 13.287], [3.187, 0.828, 11.879], [6.206, 10.328, 9.517], [9.036, 8.365, 6.463], [5.305, 3.441, 13.719], [6.899, 2.22, 7.244], [6.94, 8.028, 12.49], [2.257, 0.732, 8.63], [6.494, 2.69, 14.588], [7.602, 9.959, 10.068], [7.51, 6.721, 7.899], [4.508, 1.939, 8.033], [8.569, 0.456, 6.51], [2.768, 4.534, 13.914], [9.612, 3.817, 12.134], [5.689, 4.797, 7.425], [0.769, 6.18, 14.476], [2.621, 10.382, 6.116], [6.006, 6.187, 8.197], [9.541, 4.578, 6.52], [8.461, 1.982, 7.025], [3.557, 2.549, 15.336], [5.87, 5.951, 9.773], [8.446, 4.86, 12.249], [9.264, 9.726, 7.3], [3.698, 3.164, 13.874], [1.102, 4.675, 14.172], [1.624, 3.633, 7.125], [1.835, 0.0, 11.818], [8.801, 9.076, 14.452], [5.227, 0.574, 5.864], [7.606, 3.831, 14.885], [0.638, 4.596, 6.261], [9.308, 2.366, 12.871], [5.017, 7.252, 7.477], [8.182, 0.649, 11.113], [4.892, 6.496, 11.038], [9.304, 4.631, 8.154], [4.519, 5.859, 5.327], [5.155, 7.275, 5.85], [0.322, 10.137, 7.344], [4.142, 0.112, 12.973], [8.242, 7.825, 13.478], [6.736, 7.377, 5.466], [0.606, 4.262, 12.627], [4.384, 8.617, 5.429], [4.37, 9.854, 7.975], [6.239, 6.567, 12.136], [9.822, 3.469, 10.58], [8.317, 1.08, 12.662], [8.979, 3.137, 6.003], [6.23, 2.13, 16.094], [10.008, 3.449, 9.039], [3.943, 0.876, 10.431], [7.521, 9.39, 15.356], [3.782, 2.822, 21.152], [2.048, 6.431, 18.474], [9.025, 1.411, 20.667], [3.784, 1.45, 22.627], [2.035, 3.94, 20.85], [4.132, 9.436, 15.26], [0.283, 2.825, 21.148], [5.487, 4.644, 16.942], [5.605, 1.088, 18.594], [7.185, 2.547, 18.808], [5.53, 1.411, 20.666], [3.78, 6.709, 22.598], [4.011, 2.546, 18.817], [2.039, 4.967, 16.935], [7.328, 0.002, 18.921], [2.037, 9.196, 20.838], [5.52, 6.291, 18.496], [5.619, 10.209, 17.141], [7.282, 4.27, 22.671], [0.197, 2.553, 19.041], [3.779, 4.267, 22.673], [0.286, 8.08, 21.119], [5.53, 5.418, 22.236], [9.031, 3.937, 20.856], [0.313, 7.814, 18.942], [3.788, 9.506, 22.657], [9.035, 0.155, 22.244], [0.265, 9.06, 17.279], [5.53, 3.938, 20.861], [0.284, 4.27, 22.665], [7.285, 8.076, 21.123], [3.64, 3.773, 17.223], [0.282, 6.71, 22.59], [5.528, 6.665, 20.644], [3.778, 10.496, 18.759], [9.04, 6.366, 18.539], [5.54, 9.194, 20.842], [2.035, 6.669, 20.64], [4.334, 7.924, 10.648], [5.544, 7.678, 17.08], [7.28, 1.452, 22.628], [0.287, 9.507, 22.657], [0.284, 1.451, 22.618], [9.059, 1.158, 18.552], [3.786, 8.077, 21.12], [7.28, 6.71, 22.599], [7.413, 3.812, 17.114], [3.735, 7.784, 18.959], [9.04, 7.672, 17.028], [0.308, 10.488, 18.839], [9.026, 6.666, 20.641], [7.289, 9.507, 22.662], [7.303, 5.241, 18.629], [3.753, 5.258, 18.714], [1.981, 10.27, 16.912], [2.034, 5.418, 22.229], [9.076, 10.218, 17.147], [7.28, 2.824, 21.154], [0.307, 5.278, 18.759], [7.328, 9.039, 17.406], [9.032, 5.418, 22.231], [2.038, 7.762, 16.905], [7.318, 7.744, 19.018], [5.537, 0.156, 22.246], [2.038, 1.413, 20.665], [0.305, 3.79, 17.326], [9.035, 9.195, 20.839], [2.038, 0.156, 22.243], [9.12, 2.482, 16.966], [2.007, 1.031, 18.614], [3.821, 9.037, 17.255], [9.113, 5.028, 16.871], [1.629, 7.766, 14.816], [3.109, 2.39, 12.525], [7.186, 5.161, 13.508], [2.286, 1.269, 15.755], [10.296, 8.82, 15.046], [3.191, 6.241, 13.144], [9.723, 6.504, 15.526], [5.785, 8.798, 13.286], [5.947, 0.012, 15.3], [0.464, 10.127, 12.887], [2.508, 4.128, 11.55], [2.774, 8.64, 11.468], [0.468, 3.579, 15.167], [5.182, 8.849, 9.322], [7.016, 1.466, 13.589], [9.306, 2.8, 14.976], [1.927, 2.437, 17.226], [7.57, 5.711, 10.882]]}, "structure_after_r2SCAN": {"cell_angstrom": [10.5, 10.5, 28.0], "elements": "Si O Si Si Si O O Si O O Si O O O O O Si O Si O O O O Si O Si Si O O O O Si O O O Si Si Si O O O Si Si Si Si O Si O O O O O O Si O O Si O O O O O O O O O Si O O Si O O Hf Hf O O O O Hf O Hf O O O O O O O Hf O O O O Hf Hf O O O Hf Hf O O Hf Hf O O O Hf O O O O O O O Hf Hf O Hf O O O O O O O O Hf O Hf O Hf Hf O O Hf O Hf O Hf O Hf Hf O Li O Li Li O Li Li O Li Li Li Li O Li O Li O Li", "tags": "000101000001100001110101011000110100001110110110101011000011010011101011212221211122111211212222122122212211221122212211112211121211211221221111111111111111111111", "positions_angstrom": [[4.517, 4.554, 6.318], [3.075, 4.313, 7.012], [4.161, 9.939, 6.336], [4.48, 9.021, 13.671], [8.043, 7.101, 6.401], [3.994, 5.373, 11.582], [4.951, 3.144, 5.662], [3.866, 0.668, 8.816], [1.1, 3.578, 8.678], [8.564, 9.489, 8.767], [5.426, 1.963, 6.679], [7.608, 8.573, 11.048], [9.352, 10.229, 13.348], [9.339, 2.092, 8.407], [1.422, 2.11, 6.571], [8.844, 5.83, 5.805], [1.598, 0.598, 7.152], [3.336, 7.948, 13.32], [3.351, 0.705, 11.914], [6.252, 10.347, 9.559], [9.036, 8.365, 6.463], [5.611, 3.33, 13.737], [6.899, 2.22, 7.244], [7.16, 7.908, 12.452], [2.257, 0.732, 8.63], [6.73, 2.497, 14.665], [7.646, 9.936, 10.087], [7.51, 6.721, 7.899], [4.508, 1.939, 8.033], [8.569, 0.456, 6.51], [3.023, 4.372, 13.875], [9.76, 3.733, 12.174], [5.689, 4.797, 7.425], [1.026, 5.978, 14.476], [2.621, 10.382, 6.116], [6.006, 6.187, 8.197], [9.541, 4.578, 6.52], [8.461, 1.982, 7.025], [3.891, 2.378, 15.285], [5.93, 5.886, 9.761], [8.6, 4.768, 12.397], [9.264, 9.726, 7.3], [3.989, 3.033, 13.848], [1.361, 4.481, 14.139], [1.624, 3.633, 7.125], [1.99, -0.105, 11.98], [9.117, 8.909, 14.345], [5.227, 0.574, 5.864], [7.881, 3.6, 14.938], [0.638, 4.596, 6.261], [9.483, 2.256, 12.856], [5.017, 7.252, 7.477], [8.264, 0.595, 11.129], [5.028, 6.443, 11.058], [9.304, 4.631, 8.154], [4.519, 5.859, 5.327], [5.155, 7.275, 5.85], [0.322, 10.137, 7.344], [4.408, -0.048, 12.882], [8.527, 7.709, 13.342], [6.736, 7.377, 5.466], [0.798, 4.116, 12.596], [4.384, 8.617, 5.429], [4.37, 9.854, 7.975], [6.41, 6.468, 12.105], [9.804, 3.493, 10.578], [8.518, 0.951, 12.674], [8.979, 3.137, 6.003], [6.454, 1.953, 16.183], [10.008, 3.449, 9.039], [3.971, 0.802, 10.414], [7.879, 9.174, 15.31], [4.179, 2.583, 21.088], [2.424, 6.212, 18.404], [9.422, 1.172, 20.602], [4.181, 1.211, 22.562], [2.432, 3.701, 20.785], [4.426, 9.369, 15.226], [0.68, 2.586, 21.083], [5.862, 4.485, 16.918], [5.992, 0.884, 18.505], [7.583, 2.331, 18.789], [5.928, 1.172, 20.602], [4.177, 6.471, 22.533], [4.395, 2.33, 18.777], [2.422, 4.753, 16.876], [7.709, -0.211, 18.849], [2.434, 8.958, 20.774], [5.893, 6.085, 18.432], [6.009, 9.978, 17.08], [7.68, 4.032, 22.606], [0.589, 2.316, 18.974], [4.176, 4.029, 22.608], [0.682, 7.841, 21.054], [5.928, 5.179, 22.172], [9.428, 3.698, 20.791], [0.693, 7.587, 18.874], [4.185, 9.267, 22.592], [9.432, -0.084, 22.18], [0.641, 8.858, 17.234], [5.927, 3.699, 20.796], [0.682, 4.031, 22.6], [7.682, 7.838, 21.058], [4.028, 3.57, 17.206], [0.679, 6.471, 22.526], [5.925, 6.426, 20.58], [4.16, 10.285, 18.678], [9.432, 6.159, 18.475], [5.937, 8.956, 20.777], [2.432, 6.431, 20.576], [4.456, 7.87, 10.682], [5.921, 7.464, 16.999], [7.677, 1.213, 22.563], [0.684, 9.269, 22.592], [0.681, 1.212, 22.553], [9.441, 0.932, 18.499], [4.184, 7.838, 21.055], [7.677, 6.471, 22.534], [7.783, 3.615, 17.132], [4.128, 7.559, 18.886], [9.441, 7.461, 16.937], [0.685, 10.249, 18.799], [9.424, 6.427, 20.576], [7.686, 9.268, 22.597], [7.688, 5.036, 18.607], [4.123, 5.04, 18.675], [2.327, 10.07, 16.858], [2.431, 5.179, 22.164], [9.464, 10.011, 17.081], [7.677, 2.585, 21.089], [0.692, 5.052, 18.703], [7.713, 8.829, 17.349], [9.429, 5.179, 22.166], [2.412, 7.555, 16.835], [7.716, 7.526, 18.942], [5.934, -0.083, 22.181], [2.435, 1.175, 20.6], [0.686, 3.57, 17.278], [9.432, 8.956, 20.774], [2.435, -0.083, 22.178], [9.476, 2.27, 16.928], [2.378, 0.814, 18.554], [4.202, 8.833, 17.202], [9.48, 4.814, 16.833], [1.89, 7.57, 14.797], [3.378, 2.27, 12.518], [7.244, 4.918, 13.593], [2.683, 1.061, 15.723], [10.648, 8.71, 14.876], [3.388, 6.115, 13.186], [9.962, 6.234, 15.485], [6.046, 8.656, 13.329], [6.297, -0.262, 15.226], [0.777, 9.871, 13.22], [2.723, 4.022, 11.578], [2.893, 8.536, 11.531], [0.786, 3.347, 15.12], [5.21, 8.896, 9.385], [7.24, 1.263, 13.679], [9.601, 2.586, 14.98], [2.318, 2.233, 17.18], [7.643, 5.43, 10.957]]}, "run_times": ["melt and quench of 2 cells with the learned potential PET-MAD, 64 runs (162 atoms): 2,382 to 5,534 s each on 4 vCPUs (AMD EPYC, Intel Xeon).", "r²SCAN relaxation, 125 runs (162 atoms): 84 to 815 s each on 16 vCPUs (AMD EPYC, Intel Xeon).", "HSE06 single point, 4 runs (162 atoms): 413 to 590 s each on 16 vCPUs (AMD EPYC)."]}